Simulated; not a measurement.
{"formula": "LaBiO2S", "space_group": "P3m1", "property": "large polarons", "method": {"name": "r²SCAN, by Fröhlich's model and Feynman's solution of it, from the band masses, the Born charges and the vibrations at Γ", "program": "dft", "known_error": "In our tests on six simple semiconductors and halides, the electrons' coupling lay within 20% of the value that follows from measurements in five (listed by Devreese, arXiv:cond-mat/0004497) and was half of it in CuCl (whose measured phonon we took from memory), and holes, edges of d or f bands and compounds of Pb, Bi or Po weren't tested."}, "notes": ["Spin–orbit coupling is left out. Where an edge is made of the levels of Bi, other than s levels, it can change that carrier's mass severalfold, and the other values change with the mass.", "Masses are in electron masses, at the polar phonons' energy from each band edge, and α is the Fröhlich coupling. The model leaves out short-range forces, which can trap a carrier whatever its α.", "Here k is in the reciprocal vectors of the cell that is given.", "The remaining notes are on the crystal's structure and ground state.", "Without spin–orbit coupling, the gap in r²SCAN of a compound of Pb, Bi or Po can be far wider than the real one, as it is in PbTe and Bi₂Te₃.", "With spin–orbit coupling a gap in r²SCAN is usually too narrow, so it needn't be nearer the real one than the gap without."], "values": {"electron_frohlich_coupling": 1.7, "electron_polaron_binding_meV": 81, "electron_polaron_mass_m_e": 0.86, "hole_frohlich_coupling": null, "hole_polaron_binding_meV": null, "hole_polaron_mass_m_e": null, "mean_longitudinal_polar_phonon_meV": 47}, "structure": {"cell": {"a": 4.018, "c": 6.871}, "sites": [["La", "1a", 0, 0, 0], ["Bi", "1b", "1/3", "2/3", 0.4392], ["O", "1a", 0, 0, 0.3504], ["O", "1b", "1/3", "2/3", 0.1002], ["S", "1c", "2/3", "1/3", 0.7193]], "relaxed_in": "r²SCAN", "starting_structure": "a calculated one from the Open Quantum Materials Database"}, "ground_state": {"method": "r²SCAN", "program": "dft", "energy_above_hull_meV_per_atom": 55, "magnetic_order": "none"}, "notes_on_the_results": {"notes": ["ε∞ is 6.59 and ε₀ is 35.3, and 1/ε∞ − 1/ε₀, as a mean over directions, is 0.123. The longitudinal polar modes that screen most lie between 28 and 61 meV.", "Electrons, at a point near k = (0.18, 0, 0.09): the conductivity mass is 0.62, and α uses ⟨√m⟩² = 0.63. Summed over the polar modes, α is 1.70, and with a mean phonon of 47 meV the length √(ħ/2mω) is 11.4 Å. The polaron is bound by 81.1 meV, and its mass is 0.86.", "Holes, at K: the conductivity mass is 1.1, and α uses ⟨√m⟩² = 1.3. Summed over the polar modes, α is 2.48, and with a mean phonon of 46 meV the length √(ħ/2mω) is 8.0 Å. The polaron is bound by 118 meV, and its mass is 2.0. With the band's anisotropy, the coupling is taken to add to the polaron's mass as α = 2.96 would in a round band. By direction and band, the masses run from about 0.53 to 2.5 or more, so one mass stands for them only roughly. None of these numbers for the holes counts as a value, since in r²SCAN another valley at A, or a flat stretch of the band, lies within 0.05 eV of their edge, and the model leaves that out."]}, "run_times": {"this_property": ["r²SCAN DFPT Γ-point phonons, permittivity and Born charges with their ground state (5 atoms, 144 k-points, further k-points of its own for the field's response): 45 s on 4 vCPUs (Intel Xeon).", "r²SCAN single point with band energies, 5 runs (5 atoms, 144 k-points): from 6 s (bands at 4 k-points) to 18 s (bands at 197 k-points) on 4 vCPUs (Intel Xeon), summing to 53 s.", "Together these used 6.5 vCPU-minutes."]}}